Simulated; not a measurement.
{"material": "amorphous SiO₂/largely crystalline HfO₂ with an oxide layer of 50% La and 50% W, at 10.9×10¹⁴ cations/cm²", "family": "thinner and thicker dipole layers between amorphous silica and largely crystalline hafnia", "design": {"dopant": "W", "codopant": "La", "share": 50, "cations": 12}, "added_cations_1e14_per_cm2": {"La": 5.44, "W": 5.44}, "method": "Learned potentials made this structure. NEP89 quenched the two films, and PET-MAD relaxed them, and then, with every mass set to 25 u, melted the middle of the stack at 5000 K, held it at 3200 K for 4.5 ps, cooled it to 1400 K in 9 ps and then to 100 K, and relaxed it. r²SCAN at 500 eV (PAW, Γ point, dipole correction) then relaxed it for up to 12 steps, towards 0.12 eV/Å. Atoms tagged 0 stayed where the potentials put them, and those tagged 2 moved as one body. The undoped stacks' and crystalline oxides' values were calculated beforehand in the DFT code, with the same PAW files. A threshold shift is the vacuum step of a blank, which is the same stack with a layer of HfO₂, less this stack's. The blank's layer has as many cations as this one. What HSE06 adds to the blank is taken from a blank with eight. No cell was tested for whether bonds still join the silica to the hafnia.", "check_against_measurements": "At this dose the method failed its check. With La, Al and Y, mean shifts from the blank were 0.37 V off, where predicting no shift gives 0.29, though the three came out in the measured order. From the stack with no layer, which wasn't the check's zero, they were 0.20 V off. The measured values were interpolated or scaled from other doses, and the other elements and quantities are unchecked at this one. Measured with La alone, in other stacks: −55 mV for each 10¹⁴/cm² (Suarez-Segovia et al., IEEE Electron Device Letters), and −0.35 V from a cap of unknown dose (Sato et al., VLSI Symposium 2008). No measured shift was compared for W.", "limits": "There is no silicon channel, gate metal or fixed charge, and the layer was put at the interface by hand. The potentials have no explicit long-range electrostatics. PET-MAD's energies favour large dipoles more than r²SCAN's do, so it probably exaggerates differences between layers. The slab's free faces can set its gap. The melt's height is fixed by an assumed volume for each oxide, which the added thickness mostly repeats.", "note": "This is one small glass. Its step scatters from glass to glass by 0.6 to 1.2 V, depending on the layer, so only the mean of many is a prediction. A state's shares are as the DFT code divides it among the atoms, and another division would give other shares.", "zero_of_the_shifts": "The blank only adds HfO₂ to HfO₂, which should shift nothing, yet its vacuum step lies 0.41 ± 0.05 V from that of the stack with no layer, for an unknown cause. So the zero of these shifts is unsure by about that much, and those from the blank were mostly more negative than the measured ones.", "threshold_shift_of_all_cells_V": {"mean": -0.725, "standard_error": 0.071, "cells": 125, "mean_from_the_stack_with_no_layer": -0.318}, "r2SCAN": {"vacuum_step_hafnia_less_silica_eV": -0.763, "slab_gap_eV": 3.103, "highest_filled_state_shares": {"Si": 0.0, "O": 0.95, "Hf": 0.05, "La": 0.0, "W": 0.0}, "lowest_empty_state_shares": {"Si": 0.0, "O": 0.41, "Hf": 0.04, "La": 0.03, "W": 0.52}, "threshold_shift_V": -0.861, "largest_force_left_eV_per_angstrom": 2.891, "dopants": {"La": {"effective_coordination_number": 5.31, "oxygen_bond_angstrom": 2.411, "share_of_its_oxygens_on_Si": 0.38, "share_of_its_oxygens_on_Hf": 0.28}, "W": {"effective_coordination_number": 4.55, "oxygen_bond_angstrom": 1.838, "share_of_its_oxygens_on_Si": 0.07, "share_of_its_oxygens_on_Hf": 0.52}}, "Si_O_Si_bridges": 42, "oxygens_on_one_Si": 12, "O_O_bonds": 0}, "structure_from_the_learned_potentials": {"cell_angstrom": [10.5, 10.5, 32.0], "elements": "Si Si O O O O Si Si O Si Si Si O O Si O O O O O Si Si Si O Si Si O O Si Si O Si O O O O O Si Si O O O O O O O O O O O Si O Si O O O Si O O O Si O O O O O O O O Si Si O O O O O Hf Hf Hf O O O Hf O O O O O Hf O Hf O Hf O O O O Hf O O Hf O Hf Hf Hf O O Hf Hf O Hf O O O O O Hf O O O O O Hf Hf Hf O Hf O Hf O O O O O O Hf O O O O O Hf O Hf O O La O O O O O O W La La La O W O O La O O O W O W O O O O O W La O O O O O O W O", "tags": "111011101000100000101010100111110001000011100110010010100101111001100101112111111212122221212121122212221112112222121112212121122211112222221121111111111111111111111111111111111111111", "positions_angstrom": [[2.292, 0.418, 12.01], [8.212, 1.039, 9.23], [1.829, 5.703, 9.52], [2.651, 1.291, 7.212], [2.46, 9.725, 13.064], [6.541, 4.009, 11.415], [8.844, 8.697, 13.601], [8.625, 1.405, 6.102], [2.82, 6.237, 12.218], [2.862, 2.906, 7.142], [1.826, 6.92, 8.495], [10.411, 3.842, 6.053], [0.718, 4.395, 12.865], [6.499, 3.457, 7.376], [7.624, 4.631, 7.42], [4.256, 3.054, 6.221], [7.015, 5.874, 6.596], [8.949, 10.359, 5.68], [6.214, 9.62, 11.931], [7.37, 8.236, 5.554], [9.764, 0.92, 12.044], [3.783, 0.12, 7.249], [2.99, 4.616, 9.826], [3.461, 9.398, 6.218], [6.731, 8.138, 11.67], [7.291, 8.768, 8.76], [8.755, 1.414, 7.746], [9.19, 2.324, 12.646], [9.635, 3.934, 12.598], [7.739, 3.982, 10.327], [0.022, 0.863, 15.393], [2.344, 4.634, 12.565], [2.096, 7.242, 5.349], [6.136, 8.044, 7.87], [7.091, 1.838, 5.616], [7.337, 9.339, 19.201], [9.135, 4.276, 6.965], [0.604, 6.722, 5.836], [6.324, 7.329, 6.407], [3.176, 3.6, 8.601], [8.71, 4.691, 13.698], [9.203, 10.149, 12.909], [9.172, 4.276, 11.057], [7.843, 4.937, 8.983], [9.776, 2.42, 5.47], [7.282, 7.969, 10.141], [1.536, 8.366, 9.109], [1.421, 3.504, 6.636], [3.222, 7.095, 7.672], [7.48, 2.374, 9.826], [3.409, 7.758, 6.194], [8.639, 8.682, 7.801], [4.037, 6.769, 11.262], [4.869, 7.239, 5.685], [3.695, 8.184, 10.581], [10.0, 7.893, 5.571], [8.78, 8.806, 6.153], [0.842, 1.138, 12.267], [7.026, 10.352, 9.008], [8.054, 7.734, 12.528], [10.014, 8.219, 17.863], [2.546, 3.828, 11.143], [4.29, 5.559, 10.175], [5.224, 0.85, 7.025], [3.758, 9.966, 8.71], [10.356, 9.648, 17.239], [3.609, 1.324, 11.9], [0.204, 5.249, 5.216], [0.657, 6.54, 7.454], [2.767, 9.209, 9.738], [5.748, 2.313, 6.504], [9.246, 0.672, 10.461], [5.475, 3.758, 15.774], [1.084, 9.609, 23.013], [7.844, 2.558, 26.779], [9.263, 10.496, 21.281], [0.364, 4.447, 22.707], [7.435, 4.25, 21.491], [10.344, 8.876, 21.415], [8.546, 7.599, 17.42], [5.048, 10.19, 15.157], [2.594, 6.062, 26.772], [6.892, 7.705, 22.541], [10.286, 2.561, 26.722], [3.948, 0.16, 19.367], [7.846, 6.056, 26.774], [2.587, 9.562, 26.776], [10.239, 7.813, 24.765], [8.99, 7.81, 26.352], [5.39, 4.18, 20.998], [6.403, 9.558, 25.251], [6.174, 2.697, 23.07], [8.991, 0.807, 26.354], [6.494, 5.838, 23.123], [7.517, 4.304, 24.962], [4.082, 8.179, 21.131], [1.204, 6.188, 23.201], [3.738, 0.809, 26.352], [4.99, 0.808, 24.767], [7.519, 0.805, 24.966], [7.914, 0.625, 19.976], [4.99, 7.807, 24.765], [3.738, 7.81, 26.349], [3.74, 4.31, 26.353], [5.193, 0.838, 22.567], [4.809, 1.531, 17.121], [3.0, 1.431, 14.989], [1.154, 6.062, 25.246], [2.718, 7.532, 22.69], [3.718, 5.872, 22.402], [6.404, 6.056, 25.25], [7.518, 7.809, 24.964], [4.99, 4.308, 24.769], [10.241, 0.809, 24.766], [7.756, 4.788, 17.162], [10.286, 6.062, 26.719], [8.483, 3.414, 18.572], [2.959, 8.18, 18.699], [0.969, 2.573, 23.145], [2.268, 7.813, 24.957], [2.269, 0.812, 24.96], [3.483, 10.331, 22.126], [6.403, 2.555, 25.252], [5.06, 2.096, 19.009], [1.151, 9.562, 25.246], [3.561, 2.317, 22.45], [1.801, 0.965, 22.185], [10.282, 9.562, 26.721], [1.154, 2.561, 25.248], [2.592, 2.562, 26.777], [6.266, 9.595, 23.05], [6.29, 7.115, 20.785], [8.269, 2.716, 20.615], [5.953, 1.097, 20.726], [5.028, 9.558, 26.719], [8.991, 4.306, 26.349], [5.034, 2.558, 26.725], [5.036, 6.062, 26.725], [7.839, 9.558, 26.784], [2.268, 4.311, 24.962], [8.659, 7.759, 21.719], [4.512, 4.056, 22.768], [10.24, 4.307, 24.763], [7.766, 7.329, 19.441], [0.026, 3.782, 18.67], [1.181, 2.183, 20.57], [9.224, 6.081, 15.428], [7.997, 5.172, 19.761], [2.18, 5.397, 18.602], [4.072, 5.803, 16.915], [3.496, 4.224, 13.592], [5.454, 4.112, 18.419], [7.802, 0.285, 16.36], [2.24, 6.261, 16.862], [1.481, 9.536, 14.972], [5.739, 1.28, 11.65], [5.762, 4.657, 13.513], [9.081, 4.862, 22.316], [9.372, 0.953, 16.75], [5.666, 2.103, 13.863], [10.197, 7.989, 14.181], [6.46, 8.748, 16.537], [1.615, 4.683, 21.058], [6.135, 6.791, 18.176], [2.674, 7.749, 15.943], [3.036, 9.29, 20.068], [9.11, 2.736, 16.653], [5.931, 5.107, 16.874], [7.001, 1.996, 18.534], [1.434, 5.2, 15.759], [6.432, 6.228, 15.435], [9.415, 1.199, 18.649], [3.159, 2.984, 19.048], [1.564, 3.644, 19.586], [4.368, 6.056, 19.733], [1.628, 7.778, 21.111], [7.853, 8.627, 14.866], [1.428, 10.18, 20.442], [5.514, 6.997, 11.998], [9.869, 8.097, 19.478], [0.48, 7.078, 17.242], [4.698, 1.414, 15.29], [2.001, 10.33, 10.534]]}, "structure_after_r2SCAN": {"cell_angstrom": [10.5, 10.5, 32.0], "elements": "Si Si O O O O Si Si O Si Si Si O O Si O O O O O Si Si Si O Si Si O O Si Si O Si O O O O O Si Si O O O O O O O O O O O Si O Si O O O Si O O O Si O O O O O O O O Si Si O O O O O Hf Hf Hf O O O Hf O O O O O Hf O Hf O Hf O O O O Hf O O Hf O Hf Hf Hf O O Hf Hf O Hf O O O O O Hf O O O O O Hf Hf Hf O Hf O Hf O O O O O O Hf O O O O O Hf O Hf O O La O O O O O O W La La La O W O O La O O O W O W O O O O O W La O O O O O O W O", "tags": "111011101000100000101010100111110001000011100110010010100101111001100101112111111212122221212121122212221112112222121112212121122211112222221121111111111111111111111111111111111111111", "positions_angstrom": [[2.388, 0.537, 12.018], [8.193, 1.06, 9.226], [1.851, 5.703, 9.518], [2.651, 1.291, 7.212], [2.516, 9.967, 13.204], [6.594, 4.054, 11.477], [8.762, 8.919, 13.584], [8.625, 1.405, 6.102], [2.87, 6.268, 12.191], [2.862, 2.906, 7.142], [1.826, 6.92, 8.495], [10.411, 3.842, 6.053], [0.748, 4.481, 12.877], [6.499, 3.457, 7.376], [7.624, 4.631, 7.42], [4.256, 3.054, 6.221], [7.015, 5.874, 6.596], [8.949, 10.359, 5.68], [6.226, 9.671, 11.885], [7.37, 8.236, 5.554], [9.877, 1.025, 11.941], [3.783, 0.12, 7.249], [3.016, 4.621, 9.827], [3.461, 9.398, 6.218], [6.752, 8.188, 11.668], [7.291, 8.768, 8.76], [8.755, 1.414, 7.746], [9.246, 2.384, 12.61], [9.668, 4.007, 12.59], [7.754, 4.005, 10.346], [-0.234, 1.119, 15.291], [2.376, 4.685, 12.572], [2.096, 7.242, 5.349], [6.136, 8.044, 7.87], [7.091, 1.838, 5.616], [7.243, 9.816, 19.482], [9.135, 4.276, 6.965], [0.604, 6.722, 5.836], [6.324, 7.329, 6.407], [3.176, 3.6, 8.601], [8.784, 4.784, 13.706], [9.431, 10.181, 12.746], [9.199, 4.336, 11.047], [7.843, 4.937, 8.983], [9.776, 2.42, 5.47], [7.318, 7.976, 10.15], [1.558, 8.366, 9.131], [1.421, 3.504, 6.636], [3.222, 7.095, 7.672], [7.476, 2.392, 9.862], [3.409, 7.758, 6.194], [8.639, 8.682, 7.801], [4.091, 6.775, 11.232], [4.869, 7.239, 5.685], [3.758, 8.18, 10.55], [10.0, 7.893, 5.571], [8.78, 8.806, 6.153], [0.948, 1.319, 12.17], [7.026, 10.352, 9.008], [8.043, 7.815, 12.595], [10.027, 8.681, 17.906], [2.561, 3.863, 11.158], [4.328, 5.556, 10.156], [5.224, 0.85, 7.025], [3.758, 9.966, 8.71], [10.415, 10.144, 17.361], [3.708, 1.427, 11.873], [0.204, 5.249, 5.216], [0.657, 6.54, 7.454], [2.798, 9.204, 9.753], [5.748, 2.313, 6.504], [9.326, 0.761, 10.383], [5.44, 4.149, 15.913], [0.767, 10.299, 23.131], [7.565, 3.087, 26.898], [9.274, 11.097, 21.301], [0.028, 4.988, 22.83], [7.399, 5.021, 21.193], [10.219, 9.424, 21.554], [8.521, 8.2, 17.431], [4.964, 10.813, 15.681], [2.315, 6.592, 26.892], [6.561, 8.239, 22.478], [10.007, 3.09, 26.841], [3.942, 0.711, 19.72], [7.567, 6.586, 26.893], [2.308, 10.091, 26.895], [9.96, 8.342, 24.884], [8.712, 8.339, 26.471], [5.408, 4.491, 21.054], [6.125, 10.087, 25.37], [5.949, 3.1, 23.285], [8.712, 1.336, 26.473], [6.06, 6.488, 23.246], [7.238, 4.833, 25.081], [4.264, 8.569, 21.503], [1.032, 6.649, 23.313], [3.459, 1.338, 26.471], [4.711, 1.337, 24.886], [7.24, 1.334, 25.085], [7.828, 1.166, 20.08], [4.711, 8.336, 24.884], [3.459, 8.34, 26.468], [3.461, 4.839, 26.472], [5.055, 1.322, 22.708], [4.4, 2.318, 17.42], [2.842, 1.798, 15.167], [0.875, 6.592, 25.365], [2.744, 7.816, 22.892], [3.398, 6.083, 22.197], [6.125, 6.586, 25.37], [7.239, 8.338, 25.083], [4.711, 4.837, 24.888], [9.962, 1.338, 24.885], [7.795, 5.208, 17.045], [10.008, 6.591, 26.838], [8.531, 3.822, 18.518], [3.141, 8.675, 19.079], [0.744, 3.129, 23.208], [1.989, 8.342, 25.076], [1.99, 1.341, 25.079], [3.315, 10.767, 22.333], [6.124, 3.084, 25.371], [5.015, 2.756, 19.264], [0.872, 10.091, 25.366], [3.409, 2.795, 22.524], [1.624, 1.509, 22.298], [10.003, 10.091, 26.84], [0.876, 3.09, 25.368], [2.314, 3.091, 26.896], [6.081, 10.112, 23.186], [6.441, 7.162, 20.749], [8.266, 3.351, 20.574], [5.962, 1.632, 20.928], [4.75, 10.087, 26.838], [8.712, 4.835, 26.468], [4.756, 3.087, 26.844], [4.758, 6.591, 26.844], [7.56, 10.087, 26.903], [1.99, 4.84, 25.081], [8.443, 8.424, 21.838], [4.466, 4.478, 22.825], [9.962, 4.836, 24.882], [7.78, 7.889, 19.408], [0.11, 4.159, 18.478], [1.172, 2.741, 20.609], [9.579, 6.088, 15.428], [8.258, 5.725, 19.54], [2.107, 6.015, 18.668], [4.034, 6.223, 16.936], [3.512, 4.306, 13.621], [5.537, 4.712, 18.514], [7.727, 0.646, 16.561], [2.266, 6.758, 16.935], [1.342, 9.935, 15.014], [5.855, 1.386, 11.956], [5.788, 4.84, 13.552], [8.713, 5.449, 22.536], [9.306, 1.302, 16.795], [5.534, 2.425, 14.081], [9.977, 8.185, 14.394], [6.414, 9.107, 16.349], [0.767, 5.375, 20.916], [6.161, 7.263, 18.095], [2.655, 8.328, 16.192], [3.092, 9.812, 20.439], [9.082, 3.099, 16.621], [5.995, 5.59, 16.897], [6.89, 2.512, 18.613], [1.499, 5.695, 15.757], [6.283, 6.639, 15.382], [9.322, 1.692, 18.695], [3.225, 3.888, 19.51], [1.43, 4.222, 19.647], [4.32, 6.484, 19.778], [1.702, 8.438, 21.416], [7.612, 9.389, 14.583], [1.433, 10.683, 20.56], [5.551, 7.027, 11.992], [9.863, 8.582, 19.539], [0.419, 7.495, 17.261], [4.5, 2.007, 15.595], [2.077, 10.292, 10.624]]}, "run_times": ["melt and quench of 2 cells with the learned potential PET-MAD, 64 runs (183 atoms): 2,870 to 6,989 s each on 4 vCPUs (AMD EPYC, Intel Xeon).", "r²SCAN relaxation, 127 runs (183 atoms): 169 to 1,057 s each on 16 vCPUs (AMD EPYC, Intel Xeon).", "HSE06 single point, 3 runs (183 atoms): 567 to 1,254 s each on 16 vCPUs (AMD EPYC, Intel Xeon)."]}